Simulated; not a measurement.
{"formula": "SrRu3O12", "space_group": "R3c", "property": "Bader charges", "method": {"name": "r²SCAN, with Bader's analysis of the density", "program": "our DFT code", "known_error": "In our tests on over 100 crystals, our DFT code's and VASP's mean charges of an element differed by 0.01 e in the median, and by about 0.3 e at most, in perchlorates, where our DFT code's match a calculation with all the electrons."}, "notes": ["Sites are numbered by element in the order of the structure's list, and are given only where an element's atoms differ by 0.05 e or more.", "A Bader charge is not an oxidation state: in a salt it's usually smaller, and in an alloy it also counts how the atoms share the space.", "Our own script averages the atoms' charges, and gives any maximum of the density on a bond between two like atoms of a non-metal or metalloid to those atoms.", "Electrons between the atoms, as in an electride, count as an atom's unless the density has a maximum there.", "The remaining notes are on the crystal's structure and ground state.", "Without a U, r²SCAN can turn an insulating oxide or halide with moments into a metal.", "r²SCAN can give a metal moments that are too large, or that the real one lacks, and can choose the wrong order."], "caution": "The crystal's structure or ground state is in some doubt; see the notes after the results.", "values": {"mean_charges_e": {"Sr": 1.69, "Ru": 2.33, "O": -0.72}, "charges_of_unlike_sites_e": {"O1": -0.74, "O2": -0.8, "O3": -0.62, "O4": -0.74}, "mean_basin_volumes_Å3": {"Sr": 16.2, "Ru": 12.1, "O": 18.5}}, "structure": {"cell": {"a": 8.785, "c": 28.5}, "sites": [["Sr", "6a", 0, 0, 0], ["Ru", "18b", 0.0139, 0.3632, 0.2738], ["O", "18b", 0.0176, 0.4733, 0.3241], ["O", "18b", 0.0773, 0.2325, 0.5619], ["O", "18b", 0.0867, 0.5354, 0.9501], ["O", "18b", 0.0962, 0.5402, 0.5977]], "relaxed_in": "r²SCAN", "starting_structure": "a calculated one from the Alexandria database"}, "ground_state": {"method": "r²SCAN", "program": "our DFT code", "energy_above_hull_meV_per_atom": 127, "magnetic_order": "ferromagnetic", "kind_of_order_is_decided_in_this_method": false}, "notes_on_the_results": {"notes": ["The basins leave out 14% of the cell, where the density is under 0.001 electrons per bohr³.", "The remaining notes are on the crystal's structure and ground state.", "The magnetic order is undecided, since the lowest states are too close to rank with confidence.", "The ground state's Fermi level lies about 0.2 eV above a gap of about 2.5 eV, with 4 electrons between them for every 32 atoms."]}, "run_times": {"this_property": ["Our DFT code, r²SCAN single point with Bader charges (32 atoms, 196 k-points, spin-polarised): 1.8 min on 16 vCPUs (AMD EPYC)."]}}